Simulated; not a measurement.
{"formula": "C8H10N6O5", "space_group": "P2_1", "property": "band gap", "method": {"name": "HSE06, without phonons or spin–orbit coupling, but for the values that name the coupling", "program": "dft", "known_error": ""}, "notes": ["Coordinates of k are in the reciprocal axes of the conventional cell."], "values": {"band_gap_eV": 3.43, "gap_type": "direct", "valence_top_at": "zone-boundary point k = (0, 0, 0.5)", "conduction_bottom_at": "zone-boundary point k = (0, 0, 0.5)", "least_direct_gap_eV": 3.43, "band_gap_with_spin_orbit_eV": 3.43}, "structure": {"cell": {"a": 6.612, "b": 12.936, "c": 7.07, "beta": 113.77}, "sites": [["C", "2a", 0.007, 0, 0.4493], ["C", "2a", 0.0363, 0.0832, 0.5773], ["C", "2a", 0.1785, 0.8368, 0.9262], ["C", "2a", 0.3551, 0.0049, 0.625], ["C", "2a", 0.3631, 0.1789, 0.0352], ["C", "2a", 0.3732, 0.1555, 0.8479], ["C", "2a", 0.3654, 0.7643, 0.9729], ["C", "2a", 0.4061, 0.4823, 0.2839], ["H", "2a", 0.0745, 0.6409, 0.4069], ["H", "2a", 0.0765, 0.8159, 0.009], ["H", "2a", 0.0771, 0.8374, 0.7607], ["H", "2a", 0.2402, 0.824, 0.4135], ["H", "2a", 0.24, 0.9151, -0.0252], ["H", "2a", 0.3125, 0.5429, 0.3198], ["H", "2a", 0.3435, 0.4753, 0.1161], ["H", "2a", 0.3782, 0.7448, 0.5772], ["H", "2a", 0.3789, 0.4093, 0.3466], ["H", "2a", 0.4024, 0.721, 0.2772], ["O", "2a", 0.0638, 0.0837, 0.0105], ["O", "2a", 0.1909, 0.3829, 0.7937], ["O", "2a", 0.2469, 0.1683, 0.295], ["O", "2a", 0.2919, 0.7516, 0.4268], ["O", "2a", 0.3668, 0.5088, 0.7216], ["N", "2a", 0.1957, 0.4617, 0.6978], ["N", "2a", 0.2015, 0.9528, 0.4787], ["N", "2a", 0.2161, 0.1411, 0.1188], ["N", "2a", 0.2592, 0.0858, 0.6904], ["N", "2a", 0.4539, 0.7107, 0.1538], ["N", "2a", 0.4734, 0.7456, 0.8553]], "relaxed_in": "r²SCAN+rVV10", "starting_structure": "a measured one from the Crystallography Open Database"}, "ground_state": {"method": "r²SCAN+rVV10", "program": "dft", "energy_above_hull_meV_per_atom": 392, "band_gap_eV": 2.59, "magnetic_order": "none"}, "notes_on_the_results": {"notes": ["Spin–orbit coupling doesn't change the gap in r²SCAN on this structure, and so is taken not to change HSE06's.", "The remaining notes are on the crystal's structure and ground state.", "Its volume ends 6% smaller than in the measured structure from which it began. The calculation leaves out thermal and zero-point expansion."]}, "run_times": {"this_property": ["HSE06 single point with band energies (58 atoms, 18 k-points, bands at 6 k-points): 37 s on 32 vCPUs (AMD EPYC).", "r²SCAN single point, 2 runs (58 atoms): 11 s (18 k-points) and 33 s (90 k-points) on 16 vCPUs (AMD EPYC).", "r²SCAN single point with band energies, 3 runs (58 atoms, 18 k-points): from 15 s (bands at 24 k-points) to 26 s (bands at 57 k-points) on 16 vCPUs (AMD EPYC), summing to 57 s.", "r²SCAN+SOC single point with band energies (58 atoms, 18 k-points, with a search for the band edges over many further k-points): 2.4 min on 16 vCPUs (AMD EPYC).", "Together these used 85 vCPU-minutes.", "Of these, the runs added for a study of the band edges with spin–orbit coupling (methods run: r²SCAN, r²SCAN+SOC) used 66 vCPU-minutes.", "A calculation may also rest on runs that weren't added for it."]}}